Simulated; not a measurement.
{"formula": "CaZnO2", "space_group": "P3_121", "property": "refractive index and optical absorption", "method": {"name": "r²SCAN by independent particles, moved to HSE06's gap, without excitons, local fields, phonons or spin–orbit coupling", "program": "dft", "known_error": "In our tests on 54 crystals with direct gaps over 1.2 eV, it missed the refractive index measured below the gap by 3% on average, while Abbe numbers were about a quarter too high, and absorption near the edge was often only half the measured."}, "notes": ["The remaining notes are on the crystal's structure and ground state.", "The gap in r²SCAN is typically 20 to 30% too narrow, by our tests."], "caution": "The crystal's structure or ground state is in some doubt; see the notes after the results.", "structure": {"cell": {"a": 5.466, "c": 6.373}, "sites": [["Ca", "3a", 0.355, 0, "1/3"], ["Zn", "3b", 0.395, 0, "5/6"], ["O", "6c", 0.0662, 0.6669, 0.9332]], "relaxed_in": "r²SCAN", "starting_structure": "a calculated one from the Alexandria database"}, "values": {"refractive_index_at_long_wavelengths": 1.84, "electronic_permittivity": 3.39, "refractive_index_at_589_nm": 1.88, "birefringence_at_long_wavelengths": 0.004, "birefringence_at_589_nm": 0.004, "abbe_number": 30, "onset_of_direct_absorption_at_1_per_μm_eV": 4.06, "onset_above_band_gap_eV": 0.01, "onset_of_direct_absorption_at_10_per_μm_eV": 4.65, "direct_absorption_at_589_nm_per_μm": 0, "efficiency_of_an_ideal_solar_cell_0.5_μm_thick_by_direct_absorption_percent": 0.0}, "ground_state": {"method": "r²SCAN", "program": "dft", "energy_above_hull_meV_per_atom": 92, "magnetic_order": "none"}, "notes_on_the_results": {"notes": ["Every transition is moved up by 1.12 eV, which makes the least direct gap 4.05 eV, as in HSE06. That is also its band gap.", "The transition across r²SCAN's least direct gap, at Γ, is allowed: its Kane energy 2|p|²/m is 2.85 eV, as a mean over polarisations (4.3 across c and 0.00 along c). That is summed over the 2 transitions within about 0.03 eV of the lowest. Another strong transition lies only 0.13 eV higher, and isn't counted.", "Some polarisation reaches 1 per μm at 4.05 eV, and at 4.18 eV all of them do, a spread of 0.12 eV. By axis, it is first reached at 4.05 eV across c and 4.18 eV along c.", "Up to 11 eV, the mean ε₂, smoothed, has peaks of 2.4 at 7.0 eV and 4.5 at 8.7 eV.", "The onsets share the error of HSE06's gap. In our tests on crystals other than halides to which it gave 4 to 6 eV, HSE06 missed 14 measured band gaps by 0.4 eV on average, nearly always too narrow, and 28 edges of absorption by as much, either way.", "The remaining notes are on the crystal's structure and ground state.", "Another structure of this formula, one built by analogy with a form of SrZnO₂, in space group Pnma, lies 58 meV per atom below the crystal."]}, "run_times": {"this_property": ["HSE06 single point with band energies (12 atoms, 72 k-points, bands at 1 k-point): 33 s on 16 vCPUs (AMD EPYC).", "r²SCAN single point with independent-particle optics, 2 runs (12 atoms, 5×5×5 k-mesh): 13 s (1 k-point for the optics, 35 empty bands) and 3.0 min (52 empty bands) on 4 vCPUs (AMD EPYC).", "Together these used 22 vCPU-minutes."]}}